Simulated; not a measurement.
{"formula": "Ti3Pt2In3", "space_group": "P-62m", "property": "relaxed structure and formation energy", "method": {"name": "r²SCAN", "program": "dft", "known_error": "On alloys and other crystals with few anions or none in our tests, it missed measured formation enthalpies by 0.05 eV per atom and volumes by 1.5% on average. Its competing phases and elements may have used any of our builds. Put on one zero, their energies agreed within 0.13 meV per atom in nine of ten, but about one magnetic run in fifty ended in another state."}, "notes": ["A learned potential took the relaxation's first steps, and DFT finished it. No distortion of lower symmetry was looked for, except any that an order of spins or orbitals brings, so the crystal may be unstable against one.", "The values with spin–orbit coupling rest on a further run, with no atom moved and the spins started along c. All the others leave it out.", "The hull is built from a list of measured and predicted phases of these elements, in the same method. Most of those were relaxed by a learned potential and then loosely by DFT, which in a few left the potential's cell as it was.", "In our tests the cohesive energies of 22 transition metals missed by 0.4 eV per atom on average, and a compound carries its elements' errors in proportion.", "The states at the Fermi level are averaged over about 0.1 eV.", "The formation energy is relative to ω-Ti (lower in r²SCAN than its usual form), fcc Pt and tetragonal In.", "Our list of phases has no other structure of this formula, so none was compared.", "r²SCAN can give a metal moments that are too large, or that the real one lacks, and can choose the wrong order."], "caution": "Some of these results are doubtful; see the notes after them.", "structure": {"cell": {"a": 7.422, "c": 3.034}, "sites": [["Ti", "3f", 0.4076, 0, 0], ["Pt", "2d", "1/3", "2/3", 0.5], ["In", "3g", 0.7628, 0, 0.5]], "relaxed_in": "r²SCAN", "before_relaxation": {"source": "a calculated one from the Alexandria database", "space_group": "P-62m", "cell": {"a": 7.439, "c": 3.068}, "sites": [["Ti", "3f", 0.4078, 0, 0], ["Pt", "2d", "1/3", "2/3", 0.5], ["In", "3g", 0.7627, 0, 0.5]]}}, "values": {"formation_energy_eV_per_atom": -0.642, "energy_above_hull_meV_per_atom": 0, "cohesive_energy_eV_per_atom": 4.72, "band_gap_eV": 0.0, "states_at_fermi_level_per_eV_per_atom": 0.34, "unenhanced_sommerfeld_coefficient_mJ_per_K2_per_mol_of_atoms": 0.79, "density_g_per_cm3": 10.07, "volume_Å3_per_atom": 18.09, "magnetic_order": "ferrimagnetic", "kind_of_order_is_decided_in_this_method": false, "net_moment_μB_per_formula_unit": 0.52, "formation_energy_with_spin_orbit_eV_per_atom": -0.637, "band_gap_with_spin_orbit_eV": 0.0, "states_at_fermi_level_with_spin_orbit_per_eV_per_atom": 0.34, "dimensions_of_bonding": 3, "is_polar": false, "nearest_neighbours_Å": {"Ti–Pt": 2.71, "Pt–In": 2.9}, "neighbours": {"Ti": "4 Pt at 2.71 Å, 2 Ti at 3.03 Å and 6 In at 3.04 Å", "Pt": "6 Ti at 2.71 Å, 3 In at 2.90 Å and 2 Pt at 3.03 Å", "In": "2 Pt at 2.90 Å, 4 In (2 at 3.03 and 2 at 3.05 Å) and 6 Ti at 3.04 Å"}, "lowest_mixture_of_other_formulas": [{"formula": "Ti2Pt2In", "space_group": "P4_2/mnm", "share_of_atoms": 0.553, "formation_energy_eV_per_atom": -0.87, "structure_is_by_analogy": true}, {"formula": "Ti2In5", "space_group": "P4/mbm", "share_of_atoms": 0.37, "formation_energy_eV_per_atom": -0.251, "structure_is_from": "the Materials Project"}, {"formula": "Ti5Pt3", "space_group": "P-4m2", "share_of_atoms": 0.077, "formation_energy_eV_per_atom": -0.866, "structure_is_by_analogy": true}], "energy_above_that_mixture_meV_per_atom": -2}, "notes_on_the_results": {"notes": ["The relaxed crystal is itself among the listed phases, one from Alexandria.", "The magnetic order is undecided, since most of the net moment is that of Ti spins, alone or in chains or layers, on which the other spins' couplings largely cancel, and no order was obtained that differs only in that these alternate."]}, "run_times": {"relaxation_and_ground_state": ["The learned potential PET-MAD, first guess at the structure, which DFT may not use (8 atoms): 18 s on 4 vCPUs (AMD EPYC).", "r²SCAN single point, 8 runs (8 atoms): from 6 s (351 k-points, light settings) to 65 s (351 k-points, spin-polarised, light settings) on 4 vCPUs, summing to 3.5 min.", "r²SCAN single point, 2 runs (spin-polarised): 21 s (16 atoms, 234 k-points, light settings) and 30 s (8 atoms, 784 k-points) on 16 vCPUs.", "r²SCAN relaxation (8 atoms, 300 k-points, spin-polarised, 6 steps): 16 s on 16 vCPUs (Intel Xeon).", "r²SCAN single point, 3 runs (16 atoms, spin-polarised, light settings): from 2.2 min (189 k-points) to 56 min (324 k-points) on 4 vCPUs, summing to 74 min.", "r²SCAN single point with band energies (8 atoms, 784 k-points, bands at 328 k-points, spin-polarised): 34 s on 16 vCPUs (AMD EPYC).", "r²SCAN single point with density of states (8 atoms, 160 k-points, 1,280-point k-mesh for the density of states, spin-polarised): 13 s on 16 vCPUs (AMD EPYC).", "r²SCAN+SOC single point with density of states (8 atoms, 160 k-points, 1,280-point k-mesh for the density of states): 18 s on one H100 GPU.", "Together these used 5.7 vCPU-hours and 18 s of an H100."]}}